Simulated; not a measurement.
{"formula": "ThC", "space_group": "Fm-3m", "property": "relaxed structure and ground state", "method": {"name": "PBEsol", "program": "dft", "in_general": "The crystal is relaxed with density functional theory in a plane-wave PAW code, using PBEsol, a GGA functional, with spin. DFT starts from a learned potential's guess (PET-MAD or PET-OMat) where that lies near the starting structure, and from the starting structure too where the guess goes far. A few collinear magnetic orders are tried wherever a moment survives, and the relaxation keeps the starting symmetry unless such an order lowers it. All this is at 0 K, for perfectly ordered crystals, without zero-point energy, spin–orbit coupling, a Hubbard U or long-range dispersion forces."}, "notes": ["Thorium has no stable isotope, so this crystal is radioactive."], "structure": {"cell": {"a": 5.294}, "sites": [["Th", "4a", 0, 0, 0], ["C", "4b", 0.5, 0.5, 0.5]], "relaxed_in": "PBEsol", "starting_structure": "a calculated one from the Materials Project", "before_relaxation": {"space_group": "Fm-3m", "cell": {"a": 5.363}, "sites": [["Th", "4a", 0, 0, 0], ["C", "4b", 0.5, 0.5, 0.5]]}}, "values": {"volume_Å3_per_atom": 18.55, "density_g_per_cm3": 10.92, "formation_energy_eV_per_atom": -0.263, "band_gap_eV": 0.0, "magnetic_order": "none"}, "notes_on_the_results": {"notes": ["Relaxed ThC: space group Fm-3m, 2 atoms in the primitive cell, 18.55 Å³ per atom, 10.92 g/cm³", "Neighbours: Th has 6 C at 2.65 Å and 12 Th at 3.74 Å [ThC₆ octahedron]. C has 6 Th at 2.65 Å.", "Formation energy: −0.263 eV per atom, from fcc Th (space group Fm-3m) and graphite (space group P6_3/mmc).", "Magnetism: no moments. No lower state came from starting with parallel spins.", "Band gap (PBEsol): none, so it is a metal. The density of states at the Fermi level, averaged over about 0.1 eV, is 0.55 per eV per atom."]}, "run_times": {"this_calculation": ["PBEsol single point, 4 runs (2 atoms): from 3 s (6×6×6 k-mesh, spin-polarised) to 3 s (11×11×11 k-mesh, spin-polarised, light settings) on 4 vCPUs (AMD EPYC), summing to 12 s.", "PBEsol relaxation, 2 runs (2 atoms): 4 s (14×14×14 k-mesh, 4 steps) and 5 s (18×18×18 k-mesh, 5 steps) on 4 vCPUs (AMD EPYC).", "PBEsol single point with band energies (2 atoms, 11×11×11 k-mesh, bands at 182 k-points): 3 s on 4 vCPUs (AMD EPYC).", "Together these used 96 vCPU-seconds."]}}